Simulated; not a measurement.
{"material": "Ir(111) on In₂O₃(110) (bixbyite structure)", "family": "metal films on oxides and halides", "design": {"metal": "Ir(111)", "substrate": "In2O3(110)"}, "interface": "Ir(111) on In₂O₃(110) (bixbyite structure)", "metal_structure": "fcc", "model": "A clean film on a clean face, at 0 K. It is strained to a common cell with at least six of its atoms to a layer, and never to a smaller one or a multiple of that, even where the two lattices match, so it usually meets the face at many different sites. The work of adhesion is the work to part them, or twice the metal's surface energy if that is less. The contact angle follows from it by the Young–Dupré equation.", "method": "r²SCAN+rVV10 with PAW at 450 eV, in the DFT code. The learned potential PET-MAD searched for the face's reconstruction and the film's placing, and DFT relaxed the lowest that it found, with the ceramic's lower half held and the film's outer layers rigid. There is no dipole correction. Each material's crystal and surface energy, and an insulator's band edges, were calculated once beforehand, and aren't among this design's timed runs.", "check_against_measurements": {"summary": "The work of adhesion was compared with published wetting, mostly read at second hand (Harding 1970, Ogino 1973, Li 1992, Gladkikh 2015, and others). Nearly all is of liquid drops, whose works were divided by 0.78, the median ratio of the liquids' measured tensions to the calculated surface energies. On 46 pairs, changes were 0.73 J/m² off, against 0.84 for predicting none, but changes of substrate alone were no better than predicting none, and Fe, Co and Ni on silica came out about 1 J/m² too low. So the least change is supported only for a change of metal. A single contact angle, fitted to all pairs, does better, at 0.60. Pairs that reacted in the laboratory were left out, though some are allowed here, such as Ti on MgO. The angle was not scored, and the height and the barrier are unchecked. Three pairs that were found later, on Y₂O₃ and BaTiO₃, were missed by 0.4 to 0.6 J/m², and leave those figures nearly as they are. Only 16 of the listed crystals were compared, so the rest are unchecked, as are films of Sb, Bi and compounds.", "properties": {"work of adhesion": {"bar": "missed, with an error in a change of 0.73 J/m² where at most 0.45 was allowed, and 73% of signs right where 80% were needed", "least_change_taken_as_resolved": "0.8 J/m²"}}, "failed": {"a work of adhesion's change between two substrates": "an error in a change of 0.68 J/m², against a bar of 0.45 and 0.60 for predicting no change"}}, "warnings": ["A barrier below about 1 eV may be no barrier at all, since r²SCAN's Fermi level stops near its own conduction edge, which lies up to 0.8 eV below HSE06's."], "work_of_adhesion_J_per_m2": 1.75, "work_to_part_J_per_m2": 1.75, "work_to_part_before_sides_relax_J_per_m2": 2.55, "work_to_part_by_PET_MAD_J_per_m2": 1.27, "contact_angle_degrees": 113, "metal_surface_energy_J_per_m2": 2.91, "ceramic_surface_energy_mean_of_both_faces_J_per_m2": 1.53, "first_layer_above_highest_ceramic_atom_angstrom": 1.77, "first_layer_to_nearest_ceramic_atom": {"Ir–O": {"least_angstrom": 2.08, "mean_angstrom": 2.78}, "Ir–In": {"least_angstrom": 2.55, "mean_angstrom": 3.03}}, "area_angstrom2": 145.1, "film_principal_strains": [0.051, -0.0144], "angle_as_laid_between_film_shortest_in_plane_bond_and_face_shortest_repeat_degrees": 8.0, "k_mesh": [3, 2, 1], "electron_barrier_with_HSE06_edges_eV": 0.18, "ceramic_HSE06_gap_on_its_mesh_eV": 2.65, "barrier_range_over_the_middle_atoms_eV": 0.47, "barrier_definition": "The bulk's HSE06 conduction edge, lined up on the electrostatic potential at the slab's middle atoms, less the slab's r²SCAN+rVV10 Fermi level. The range is the span of those atoms' line-ups. That span is between single sites of a thin, relaxed slab, and isn't the mean's error. In 101 test designs the innermost atoms alone moved the mean by at most about 0.25 eV.", "bulk_HSE06_and_r2SCAN_edges_seconds_on_16_CPUs": 905, "structure_relaxed_by_PET_MAD": {"cell_angstrom": [[5.848, 8.27, 0.0], [-11.695, 8.27, 0.0], [0.0, 0.0, 32.825]], "elements": ["O", "O", "O", "O", "In", "In", "O", "O", "In", "In", "In", "In", "O", "O", "In", "In", "O", "O", "O", "O", "In", "In", "O", "O", "O", "O", "O", "O", "In", "In", "In", "In", "O", "O", "O", "O", "O", "O", "In", "In", "O", "O", "O", "O", "In", "In", "O", "O", "In", "In", "In", "In", "O", "O", "In", "In", "O", "O", "O", "O", "In", "In", "O", "O", "O", "O", "O", "O", "In", "In", "In", "In", "O", "O", "O", "O", "O", "O", "In", "In", "O", "O", "O", "O", "In", "In", "O", "O", "In", "In", "In", "In", "O", "O", "In", "In", "O", "O", "O", "O", "In", "In", "O", "O", "O", "O", "O", "O", "In", "In", "In", "In", "O", "O", "O", "O", "O", "O", "In", "In", "O", "O", "O", "O", "In", "In", "O", "O", "In", "In", "In", "In", "O", "O", "In", "In", "O", "O", "O", "O", "In", "In", "O", "O", "O", "O", "O", "O", "In", "In", "In", "In", "O", "O", "O", "O", "O", "O", "In", "In", "Ir", "Ir", "Ir", "Ir", "Ir", "Ir", "Ir", "Ir", "Ir", "Ir", "Ir", "Ir", "Ir", "Ir", "Ir", "Ir", "Ir", "Ir", "Ir", "Ir", "Ir", "Ir", "Ir", "Ir", "Ir", "Ir", "Ir", "Ir", "Ir", "Ir", "Ir", "Ir", "Ir", "Ir", "Ir", "Ir", "Ir", "Ir", "Ir", "Ir", "Ir", "Ir", "Ir", "Ir", "Ir", "Ir", "Ir", "Ir", "Ir", "Ir", "Ir", "Ir", "Ir", "Ir", "Ir", "Ir", "Ir", "Ir", "Ir", "Ir", "Ir", "Ir", "Ir", "Ir", "Ir", "Ir", "Ir", "Ir", "Ir", "Ir", "Ir", "Ir", "Ir", "Ir", "Ir", "Ir", "Ir", "Ir", "Ir", "Ir", "Ir", "Ir", "Ir", "Ir", "Ir", "Ir", "Ir", "Ir"], "positions_angstrom": [[-5.221, 8.37, 5.5], [3.55, 8.37, 5.5], [-7.953, 10.324, 5.558], [0.818, 10.324, 5.558], [-10.026, 10.097, 5.794], [-1.255, 10.097, 5.794], [-5.594, 14.026, 5.714], [-2.67, 5.756, 5.714], [-7.319, 8.248, 5.914], [1.453, 8.248, 5.914], [-1.456, 4.133, 5.922], [-4.379, 12.403, 5.922], [-0.337, 2.392, 5.707], [-3.261, 10.662, 5.707], [4.131, 6.4, 6.093], [-4.64, 6.4, 6.093], [2.006, 6.178, 6.046], [-6.766, 6.178, 6.046], [-0.716, 8.102, 6.023], [-9.488, 8.102, 6.023], [-4.563, 9.436, 7.237], [-1.639, 1.166, 7.237], [-0.419, 5.175, 7.426], [-3.342, 13.445, 7.426], [1.941, 2.932, 7.524], [-0.983, 11.202, 7.524], [-5.404, 11.446, 7.482], [-2.48, 3.176, 7.482], [-7.52, 11.087, 7.577], [1.252, 11.087, 7.577], [-1.666, 6.943, 7.495], [-4.59, 15.213, 7.495], [-7.813, 13.185, 7.729], [-4.889, 4.915, 7.729], [-6.687, 9.05, 7.808], [2.084, 9.05, 7.808], [5.048, 7.526, 7.733], [-3.724, 7.526, 7.733], [1.675, 5.075, 7.827], [-7.096, 5.075, 7.827], [-9.633, 8.266, 9.02], [-0.861, 8.266, 9.02], [-3.616, 10.112, 9.082], [-0.692, 1.842, 9.082], [-1.258, 3.982, 9.168], [-4.182, 12.252, 9.168], [2.256, 6.555, 9.336], [-6.516, 6.555, 9.336], [1.457, 2.078, 9.428], [-1.467, 10.348, 9.428], [-7.294, 14.472, 9.388], [-4.37, 6.202, 9.388], [-5.154, 14.119, 9.417], [-2.23, 5.849, 9.417], [-7.517, 8.417, 9.639], [1.255, 8.417, 9.639], [-8.092, 10.565, 9.661], [0.68, 10.565, 9.661], [0.834, 4.162, 9.713], [-2.09, 12.432, 9.713], [-1.653, 7.364, 10.9], [-4.577, 15.634, 10.9], [-7.909, 13.163, 11.02], [-4.986, 4.893, 11.02], [-4.985, 11.644, 11.035], [-2.061, 3.374, 11.035], [4.91, 7.481, 11.066], [-3.862, 7.481, 11.066], [-4.188, 9.584, 11.177], [-1.264, 1.314, 11.177], [1.66, 5.449, 11.177], [-7.112, 5.449, 11.177], [-6.275, 9.175, 11.279], [2.497, 9.175, 11.279], [-10.742, 9.514, 11.336], [-1.97, 9.514, 11.336], [0.427, 7.261, 11.34], [-8.344, 7.261, 11.34], [-7.112, 11.231, 11.419], [-4.188, 2.961, 11.419], [0.714, 4.232, 12.686], [-2.264, 12.533, 12.656], [-1.956, 6.224, 12.709], [-4.898, 14.505, 12.719], [-7.113, 14.343, 12.723], [-4.181, 6.063, 12.716], [-8.341, 10.211, 12.961], [0.445, 10.174, 12.916], [-1.445, 4.128, 12.985], [-4.399, 12.404, 13.001], [-7.31, 8.284, 12.95], [1.468, 8.266, 12.952], [2.499, 6.354, 13.044], [-6.267, 6.371, 13.032], [1.269, 2.183, 13.251], [-1.654, 10.479, 13.18], [-3.889, 10.308, 13.234], [-0.93, 2.018, 13.258], [-6.546, 12.308, 13.386], [-3.593, 4.024, 13.316], [1.272, 5.302, 14.526], [-1.669, 13.579, 14.491], [-6.295, 9.304, 14.634], [2.515, 9.274, 14.608], [4.89, 7.019, 14.634], [-3.868, 7.017, 14.619], [0.443, 7.337, 14.656], [-8.358, 7.364, 14.612], [-1.651, 6.931, 14.748], [-4.586, 15.24, 14.748], [-7.52, 11.119, 14.835], [1.274, 11.099, 14.752], [-10.744, 9.093, 15.009], [-1.976, 9.044, 14.812], [-0.853, 4.855, 14.983], [-3.801, 13.16, 15.006], [2.059, 3.386, 15.027], [-0.838, 11.656, 14.862], [-4.197, 9.15, 14.975], [-1.253, 0.88, 15.014], [-6.722, 12.371, 16.552], [-3.829, 4.144, 16.303], [2.335, 5.958, 16.303], [-6.511, 5.984, 16.243], [1.651, 8.145, 16.275], [-7.138, 8.115, 16.261], [-0.75, 2.397, 16.579], [-3.664, 10.646, 16.491], [4.405, 6.209, 16.612], [-4.396, 6.203, 16.562], [-10.249, 10.457, 16.71], [-1.465, 10.353, 16.46], [-8.129, 9.975, 16.659], [0.696, 10.005, 16.596], [-4.595, 12.496, 16.89], [-1.729, 4.252, 16.88], [-2.231, 6.35, 16.831], [-5.2, 14.746, 16.805], [3.757, 8.254, 16.929], [-5.026, 8.22, 16.899], [-7.446, 11.196, 18.27], [-4.814, 3.283, 18.084], [-10.809, 9.326, 18.483], [-1.956, 9.015, 17.984], [0.734, 7.391, 17.997], [-8.103, 7.419, 17.983], [2.239, 3.576, 18.387], [-1.052, 11.769, 17.967], [1.632, 5.549, 18.3], [-7.241, 5.516, 18.233], [-3.973, 9.367, 18.283], [-1.351, 1.338, 18.33], [-0.41, 4.648, 18.586], [-3.681, 13.314, 18.634], [3.98, 5.884, 19.001], [-4.946, 5.512, 18.624], [-5.378, 10.91, 18.65], [-2.791, 3.07, 18.634], [-1.256, 7.147, 18.495], [-10.121, 7.252, 18.466], [0.67, 6.5, 20.824], [-0.452, 4.018, 20.596], [4.334, 9.35, 20.866], [3.31, 6.902, 20.706], [-0.952, 8.771, 20.828], [-2.053, 6.15, 20.831], [-3.037, 3.382, 20.705], [1.688, 9.091, 20.813], [-3.641, 8.359, 20.79], [-4.701, 5.736, 20.661], [0.078, 11.281, 20.791], [-5.24, 10.71, 20.714], [-6.28, 7.943, 20.822], [-1.489, 13.594, 20.894], [-2.523, 10.938, 20.82], [-6.917, 12.938, 20.633], [-7.88, 10.129, 20.796], [-8.885, 7.631, 20.856], [-4.119, 13.2, 20.692], [2.156, 3.999, 20.716], [-10.553, 9.77, 20.665], [-5.717, 15.457, 20.835], [1.888, 7.462, 22.944], [0.783, 4.81, 22.894], [-0.27, 2.258, 22.881], [4.508, 7.799, 23.006], [0.266, 9.726, 22.984], [-0.818, 7.098, 22.989], [-1.875, 4.436, 22.909], [2.92, 10.127, 22.963], [-2.412, 9.346, 22.982], [-3.495, 6.691, 22.954], [-4.504, 4.095, 22.88], [-4.01, 11.621, 22.91], [-5.059, 9.031, 22.922], [-6.098, 6.333, 22.966], [-1.341, 11.981, 23.005], [-5.59, 13.821, 22.92], [-6.661, 11.292, 22.879], [-7.683, 8.603, 23.017], [-2.951, 14.226, 22.98], [-8.275, 13.454, 22.943], [-9.33, 10.81, 22.939], [-10.375, 8.226, 22.955], [3.071, 8.493, 25.111], [2.008, 5.862, 25.111], [0.944, 3.23, 25.111], [-0.119, 0.599, 25.111], [1.476, 10.748, 25.111], [0.413, 8.117, 25.111], [-0.65, 5.486, 25.111], [-1.714, 2.854, 25.111], [-1.182, 10.373, 25.111], [-2.245, 7.741, 25.111], [-3.308, 5.11, 25.111], [-2.777, 12.628, 25.111], [-3.84, 9.997, 25.111], [-4.903, 7.365, 25.111], [-5.966, 4.734, 25.111], [-4.372, 14.884, 25.111], [-5.435, 12.252, 25.111], [-6.498, 9.621, 25.111], [-7.561, 6.99, 25.111], [-7.03, 14.508, 25.111], [-8.093, 11.876, 25.111], [-9.156, 9.245, 25.111], [0.59, 6.488, 27.325], [-0.473, 3.857, 27.325], [4.311, 9.496, 27.325], [3.248, 6.864, 27.325], [-1.005, 8.744, 27.325], [-2.068, 6.112, 27.325], [-3.131, 3.481, 27.325], [1.653, 9.12, 27.325], [-3.663, 8.368, 27.325], [-4.726, 5.736, 27.325], [0.058, 11.375, 27.325], [-5.258, 10.623, 27.325], [-6.321, 7.992, 27.325], [-1.536, 13.63, 27.325], [-2.6, 10.999, 27.325], [-6.852, 12.879, 27.325], [-7.916, 10.247, 27.325], [-8.979, 7.616, 27.325], [-4.194, 13.254, 27.325], [2.185, 4.233, 27.325], [-10.574, 9.871, 27.325], [-5.789, 15.51, 27.325]]}, "structure_relaxed_by_DFT": {"cell_angstrom": [[5.848, 8.27, 0.0], [-11.695, 8.27, 0.0], [0.0, 0.0, 32.825]], "elements": ["O", "O", "O", "O", "In", "In", "O", "O", "In", "In", "In", "In", "O", "O", "In", "In", "O", "O", "O", "O", "In", "In", "O", "O", "O", "O", "O", "O", "In", "In", "In", "In", "O", "O", "O", "O", "O", "O", "In", "In", "O", "O", "O", "O", "In", "In", "O", "O", "In", "In", "In", "In", "O", "O", "In", "In", "O", "O", "O", "O", "In", "In", "O", "O", "O", "O", "O", "O", "In", "In", "In", "In", "O", "O", "O", "O", "O", "O", "In", "In", "O", "O", "O", "O", "In", "In", "O", "O", "In", "In", "In", "In", "O", "O", "In", "In", "O", "O", "O", "O", "In", "In", "O", "O", "O", "O", "O", "O", "In", "In", "In", "In", "O", "O", "O", "O", "O", "O", "In", "In", "O", "O", "O", "O", "In", "In", "O", "O", "In", "In", "In", "In", "O", "O", "In", "In", "O", "O", "O", "O", "In", "In", "O", "O", "O", "O", "O", "O", "In", "In", "In", "In", "O", "O", "O", "O", "O", "O", "In", "In", "Ir", "Ir", "Ir", "Ir", "Ir", "Ir", "Ir", "Ir", "Ir", "Ir", "Ir", "Ir", "Ir", "Ir", "Ir", "Ir", "Ir", "Ir", "Ir", "Ir", "Ir", "Ir", "Ir", "Ir", "Ir", "Ir", "Ir", "Ir", "Ir", "Ir", "Ir", "Ir", "Ir", "Ir", "Ir", "Ir", "Ir", "Ir", "Ir", "Ir", "Ir", "Ir", "Ir", "Ir", "Ir", "Ir", "Ir", "Ir", "Ir", "Ir", "Ir", "Ir", "Ir", "Ir", "Ir", "Ir", "Ir", "Ir", "Ir", "Ir", "Ir", "Ir", "Ir", "Ir", "Ir", "Ir", "Ir", "Ir", "Ir", "Ir", "Ir", "Ir", "Ir", "Ir", "Ir", "Ir", "Ir", "Ir", "Ir", "Ir", "Ir", "Ir", "Ir", "Ir", "Ir", "Ir", "Ir", "Ir"], "positions_angstrom": [[-5.221, 8.37, 5.5], [3.55, 8.37, 5.5], [-7.953, 10.324, 5.558], [0.818, 10.324, 5.558], [-10.026, 10.097, 5.794], [-1.255, 10.097, 5.794], [-5.594, 14.026, 5.714], [-2.67, 5.756, 5.714], [-7.319, 8.248, 5.914], [1.453, 8.248, 5.914], [-1.456, 4.133, 5.922], [-4.379, 12.403, 5.922], [-0.337, 2.392, 5.707], [-3.261, 10.662, 5.707], [4.131, 6.4, 6.093], [-4.64, 6.4, 6.093], [2.006, 6.178, 6.046], [-6.766, 6.178, 6.046], [-0.716, 8.102, 6.023], [-9.488, 8.102, 6.023], [-4.563, 9.436, 7.237], [-1.639, 1.166, 7.237], [-0.419, 5.175, 7.426], [-3.342, 13.445, 7.426], [1.941, 2.932, 7.524], [-0.983, 11.202, 7.524], [-5.404, 11.446, 7.482], [-2.48, 3.176, 7.482], [-7.52, 11.087, 7.577], [1.252, 11.087, 7.577], [-1.666, 6.943, 7.495], [-4.59, 15.213, 7.495], [-7.813, 13.185, 7.729], [-4.889, 4.915, 7.729], [-6.687, 9.05, 7.808], [2.084, 9.05, 7.808], [5.048, 7.526, 7.733], [-3.724, 7.526, 7.733], [1.675, 5.075, 7.827], [-7.096, 5.075, 7.827], [-9.633, 8.266, 9.02], [-0.861, 8.266, 9.02], [-3.616, 10.112, 9.082], [-0.692, 1.842, 9.082], [-1.258, 3.982, 9.168], [-4.182, 12.252, 9.168], [2.256, 6.555, 9.336], [-6.516, 6.555, 9.336], [1.457, 2.078, 9.428], [-1.467, 10.348, 9.428], [-7.294, 14.472, 9.388], [-4.37, 6.202, 9.388], [-5.154, 14.119, 9.417], [-2.23, 5.849, 9.417], [-7.517, 8.417, 9.639], [1.255, 8.417, 9.639], [-8.092, 10.565, 9.661], [0.68, 10.565, 9.661], [0.834, 4.162, 9.713], [-2.09, 12.432, 9.713], [-1.653, 7.364, 10.9], [-4.577, 15.634, 10.9], [-7.909, 13.163, 11.02], [-4.986, 4.893, 11.02], [-4.985, 11.644, 11.035], [-2.061, 3.374, 11.035], [4.91, 7.481, 11.066], [-3.862, 7.481, 11.066], [-4.188, 9.584, 11.177], [-1.264, 1.314, 11.177], [1.66, 5.449, 11.177], [-7.112, 5.449, 11.177], [-6.275, 9.175, 11.279], [2.497, 9.175, 11.279], [-10.742, 9.514, 11.336], [-1.97, 9.514, 11.336], [0.427, 7.261, 11.34], [-8.344, 7.261, 11.34], [-7.112, 11.231, 11.419], [-4.188, 2.961, 11.419], [0.707, 4.235, 12.668], [-2.27, 12.536, 12.636], [-1.957, 6.223, 12.694], [-4.9, 14.502, 12.699], [-7.114, 14.341, 12.725], [-4.179, 6.06, 12.72], [-8.346, 10.214, 12.939], [0.44, 10.175, 12.896], [-1.447, 4.127, 12.991], [-4.402, 12.404, 13.005], [-7.311, 8.287, 12.95], [1.467, 8.268, 12.954], [2.499, 6.353, 13.026], [-6.266, 6.371, 13.013], [1.268, 2.188, 13.252], [-1.655, 10.485, 13.176], [-3.888, 10.308, 13.217], [-0.934, 2.017, 13.239], [-6.548, 12.304, 13.365], [-3.595, 4.019, 13.3], [1.267, 5.309, 14.519], [-1.679, 13.584, 14.479], [-6.289, 9.307, 14.601], [2.515, 9.276, 14.584], [4.888, 7.018, 14.612], [-3.864, 7.018, 14.601], [0.44, 7.338, 14.632], [-8.365, 7.364, 14.585], [-1.649, 6.936, 14.748], [-4.59, 15.243, 14.74], [-7.52, 11.124, 14.823], [1.272, 11.098, 14.744], [-10.741, 9.092, 14.975], [-1.973, 9.042, 14.78], [-0.856, 4.862, 14.967], [-3.806, 13.166, 14.983], [2.055, 3.394, 14.988], [-0.839, 11.666, 14.828], [-4.194, 9.149, 14.964], [-1.254, 0.875, 14.999], [-6.73, 12.375, 16.494], [-3.834, 4.144, 16.262], [2.333, 5.964, 16.281], [-6.51, 6.003, 16.201], [1.654, 8.152, 16.262], [-7.136, 8.128, 16.238], [-0.761, 2.397, 16.513], [-3.668, 10.655, 16.435], [4.396, 6.204, 16.614], [-4.4, 6.202, 16.55], [-10.254, 10.479, 16.684], [-1.475, 10.368, 16.435], [-8.13, 9.98, 16.609], [0.686, 10.007, 16.564], [-4.608, 12.486, 16.881], [-1.743, 4.246, 16.873], [-2.242, 6.342, 16.809], [-5.211, 14.742, 16.772], [3.757, 8.255, 16.902], [-5.025, 8.229, 16.862], [-7.454, 11.19, 18.234], [-4.82, 3.279, 18.067], [-10.815, 9.338, 18.412], [-2.002, 9.019, 17.911], [0.668, 7.36, 17.902], [-8.131, 7.418, 17.921], [2.247, 3.583, 18.295], [-1.057, 11.786, 17.915], [1.581, 5.535, 18.267], [-7.255, 5.525, 18.195], [-4.009, 9.381, 18.269], [-1.342, 1.355, 18.29], [-0.374, 4.54, 18.521], [-3.674, 13.322, 18.58], [4.047, 5.844, 18.941], [-4.94, 5.502, 18.564], [-5.376, 10.967, 18.567], [-2.785, 3.078, 18.572], [-1.306, 7.178, 18.467], [-10.14, 7.263, 18.427], [0.646, 6.496, 20.754], [-0.437, 3.979, 20.568], [4.339, 9.351, 20.817], [3.298, 6.848, 20.638], [-0.945, 8.775, 20.758], [-2.041, 6.113, 20.769], [-3.039, 3.379, 20.652], [1.693, 9.081, 20.745], [-3.64, 8.316, 20.733], [-4.687, 5.727, 20.612], [0.083, 11.269, 20.732], [-5.236, 10.687, 20.652], [-6.276, 7.941, 20.746], [-1.468, 13.582, 20.837], [-2.521, 10.945, 20.747], [-6.868, 12.941, 20.593], [-7.875, 10.115, 20.736], [-8.878, 7.61, 20.786], [-4.099, 13.191, 20.642], [2.2, 4.036, 20.667], [-10.537, 9.77, 20.617], [-5.726, 15.472, 20.768], [1.884, 7.453, 22.87], [0.792, 4.816, 22.831], [-0.258, 2.277, 22.802], [4.507, 7.773, 22.922], [0.276, 9.71, 22.905], [-0.809, 7.096, 22.906], [-1.866, 4.431, 22.828], [2.924, 10.12, 22.888], [-2.407, 9.345, 22.904], [-3.487, 6.684, 22.879], [-4.505, 4.098, 22.811], [-4.005, 11.611, 22.837], [-5.054, 9.033, 22.846], [-6.098, 6.349, 22.888], [-1.334, 11.96, 22.93], [-5.586, 13.82, 22.841], [-6.663, 11.281, 22.816], [-7.689, 8.592, 22.932], [-2.943, 14.218, 22.903], [-8.264, 13.455, 22.86], [-9.326, 10.815, 22.858], [-10.378, 8.22, 22.877], [3.075, 8.494, 25.033], [2.012, 5.863, 25.033], [0.949, 3.232, 25.033], [-0.114, 0.6, 25.033], [1.481, 10.75, 25.033], [0.417, 8.118, 25.033], [-0.646, 5.487, 25.033], [-1.709, 2.856, 25.033], [-1.178, 10.374, 25.033], [-2.241, 7.743, 25.033], [-3.304, 5.111, 25.033], [-2.772, 12.629, 25.033], [-3.836, 9.998, 25.033], [-4.899, 7.367, 25.033], [-5.962, 4.735, 25.033], [-4.367, 14.885, 25.033], [-5.43, 12.254, 25.033], [-6.494, 9.622, 25.033], [-7.557, 6.991, 25.033], [-7.025, 14.509, 25.033], [-8.088, 11.878, 25.033], [-9.152, 9.246, 25.033], [0.595, 6.49, 27.247], [-0.469, 3.858, 27.247], [4.316, 9.497, 27.247], [3.253, 6.865, 27.247], [-1.0, 8.745, 27.247], [-2.064, 6.114, 27.247], [-3.127, 3.482, 27.247], [1.658, 9.121, 27.247], [-3.658, 8.369, 27.247], [-4.722, 5.738, 27.247], [0.063, 11.376, 27.247], [-5.253, 10.624, 27.247], [-6.316, 7.993, 27.247], [-1.532, 13.632, 27.247], [-2.595, 11.0, 27.247], [-6.848, 12.88, 27.247], [-7.911, 10.249, 27.247], [-8.974, 7.617, 27.247], [-4.19, 13.256, 27.247], [2.189, 4.234, 27.247], [-10.569, 9.873, 27.247], [-5.785, 15.511, 27.247]]}, "notes_on_the_results": {"warnings": ["The ceramic's highest atom, from which the height is taken, is one O that stands 0.43 Å higher than the top of the bare face. It needn't have risen alone."]}, "run_times": ["search of a film's placings with PET-MAD (248 atoms): 288 s on 16 vCPUs (AMD EPYC).", "r²SCAN+rVV10 relaxation of a slab (248 atoms): 809 s on 60 vCPUs (AMD EPYC).", "r²SCAN+rVV10 relaxation of a slab, 4 runs (88 to 160 atoms): 52 to 3,846 s each on 16 vCPUs (Intel Xeon).", "r²SCAN+rVV10 levels of a slab (248 atoms): 243 s on 60 vCPUs (AMD EPYC)."]}